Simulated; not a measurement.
{"formula": "C8H6Br2HgN4", "space_group": "P2_1/c", "property": "Seebeck coefficient against doping and temperature", "of": {"carriers": "holes"}, "method": {"name": "Boltzmann equation at a constant relaxation time, on r²SCAN's bands with spin–orbit coupling and without rVV10", "program": "The DFT code and BoltzTraP2 26.3.1", "known_error": "In our only tests with gaps over 1 eV in r²SCAN, on three oxides and TiCoSb, whose gaps reach 2.2 eV, it fell short of all 14 measured coefficients, typically by a third. Our checks add no k-points between the lines that a note describes, so a value can occasionally be off by several times what they show, above all where many bands cross near an edge, as in a supercell."}, "notes": ["Each mass is that of one parabolic band with as many holes and the same conductivity or Seebeck coefficient.", "The values without an axis are for grains of all orientations side by side. In so low a symmetry the axes are the conductivity's principal ones, which are found anew at each doping and temperature.", "While one sign of carrier conducts, the coefficient depends on how the relaxation time changes with energy, and not on its length. The second set of values has scattering in proportion to the density of states, which in doped crystals missed measurements by more, nearly always falling short, and sometimes had the wrong sign.", "Doping only moves the Fermi level in the static crystal's bands, which is crude at 10²¹ per cm³. Phonon drag and polarons are left out, and whether the crystal can be so doped or so heated isn't calculated.", "The remaining notes are on the crystal's structure and ground state.", "The gap in r²SCAN+rVV10 is typically 20 to 30% too narrow, by our tests."], "caution": "Some of these results are doubtful; see the notes after them.", "values": {"net_doping_per_cm3": [1e+18, 1e+19, 1e+20, 1e+21], "seebeck_coefficient_microvolt_per_K": {"300 K": [560, 364, 189, 91], "600 K": [693, 496, 304, 139], "900 K": [747, 549, 352, 164]}, "seebeck_coefficient_with_scattering_by_density_of_states_microvolt_per_K": {"300 K": [480, 284, 107, 22], "600 K": [592, 395, 205, 70], "900 K": [665, 467, 273, 109]}, "seebeck_coefficient_by_axis_microvolt_per_K": {"best conducting": {"300 K": [562, 366, 190, 100], "600 K": [700, 503, 312, 148], "900 K": [754, 556, 360, 170]}, "second": {"300 K": [561, 366, 197, 86], "600 K": [696, 499, 306, 136], "900 K": [750, 551, 355, 166]}, "third": {"300 K": [554, 358, 179, null], "600 K": [667, 470, 277, 110], "900 K": [719, 521, 324, 137]}}, "conductivity_over_relaxation_time_1e18_per_ohm_m_s": {"300 K": [0.018, 0.18, 1.7, 13], "600 K": [0.014, 0.14, 1.4, 12], "900 K": [0.012, 0.12, 1.1, 10]}, "conductivity_over_relaxation_time_by_axis_1e18_per_ohm_m_s": {"best conducting": {"300 K": [0.03, 0.29, 2.8, 22], "600 K": [0.024, 0.24, 2.3, 21], "900 K": [0.02, 0.2, 2.0, 18]}, "second": {"300 K": [0.014, 0.14, 1.3, 11], "600 K": [0.011, 0.11, 1.1, 9.2], "900 K": [0.009, 0.09, 0.89, 7.9]}, "third": {"300 K": [0.012, 0.12, 1.1, null], "600 K": [0.008, 0.08, 0.76, 5.5], "900 K": [0.0057, 0.057, 0.56, 4.4]}}, "fermi_level_below_the_valence_band_top_eV": {"300 K": [-0.1, -0.04, 0.03, 0.15], "600 K": [-0.27, -0.15, -0.03, 0.13], "900 K": [-0.48, -0.3, -0.12, 0.09]}, "conductivity_mass_in_electron_masses": {"300 K": [1.5, 1.5, 1.7, 2.1], "600 K": [2.0, 2.0, 2.0, 2.4], "900 K": [2.4, 2.4, 2.5, 2.8]}, "seebeck_mass_in_electron_masses": {"300 K": [1.7, 1.7, 1.9, 3.2], "600 K": [2.4, 2.4, 2.4, 2.7], "900 K": [2.4, 2.4, 2.4, 2.3]}, "highest_power_factor_over_relaxation_time_1e10_W_per_m_K2_s": {"300 K": 11, "600 K": 23, "900 K": 27}, "doping_at_that_power_factor_per_cm3": {"300 K": 1e+21, "600 K": 8e+20, "900 K": 8e+20}, "seebeck_coefficient_at_that_power_factor_microvolt_per_K": {"300 K": 91, "600 K": 152, "900 K": 180}, "with_a_coefficient_of_at_least_100_microvolt_per_K": {"highest_power_factor_over_relaxation_time_1e10_W_per_m_K2_s": {"300 K": 10}, "doping_at_that_power_factor_per_cm3": {"300 K": 7e+20}, "seebeck_coefficient_at_that_power_factor_microvolt_per_K": {"300 K": 101}}, "gap_of_these_bands_eV": 2.18}, "structure": {"cell": {"a": 10.716, "b": 3.947, "c": 12.744, "beta": 93.95}, "sites": [["Hg", "2a", 0, 0, 0], ["C", "4e", 0.2466, 0.2096, 0.3494], ["C", "4e", 0.3239, 0.0001, 0.9944], ["C", "4e", 0.3682, 0.1531, 0.3212], ["C", "4e", 0.4457, 0.0623, 0.967], ["N", "4e", 0.2255, 0.1133, 0.9354], ["N", "4e", 0.4674, 0.2341, 0.8793], ["H", "4e", 0.166, 0.1108, 0.3031], ["H", "4e", 0.3057, 0.6453, 0.5639], ["H", "4e", 0.3858, 0.0124, 0.2504], ["Br", "4e", 0.0906, 0.5978, 0.1413]], "relaxed_in": "r²SCAN+rVV10", "starting_structure": "a measured one from the Crystallography Open Database"}, "ground_state": {"method": "r²SCAN+rVV10", "program": "dft", "energy_above_hull_meV_per_atom": 273, "magnetic_order": "none"}, "notes_on_the_results": {"notes": ["The bands have a gap of 2.18 eV, against a gap of 2.21 eV without spin–orbit coupling.", "The sums count the calculated bands' states within 1.2 eV of the band edges, with BoltzTraP2's limit on the Fermi function's argument (fd._FD_XMAX) set to 60. For the second set, our script finds the mean squared velocity at each energy in bins of 0.005 meV, on up to eight randomly shifted k-meshes.", "BoltzTraP2 interpolated the bands from 558 k-points that symmetry leaves distinct, and misses further points near the edges by about 1 meV. The crystal's lattice planes lie up to 12.7 Å apart, so each k-point near a band edge was put on a line of 16 across the zone, at right angles to those planes. As a check, the sums were repeated with lines of half as many, and with a Fourier series that is smoother from one line to the next, each time with other random shifts. That changes the given tables of Seebeck coefficients and conductivities by 5% or less, with a coefficient's size taken as at least 86 μV/K and at most 500. Any that it changes by over 5%, or doesn't give, is null, as is an axis's coefficient wherever its conductivity is. So is any mass or power factor that rests on one, or itself changes by over 10%, or whose best doping isn't settled.", "The highest power factor is sought among the dopings of 10¹⁷ to 10²¹ per cm³ that give the coefficient the carriers' own sign, and leave the Fermi level within 0.5 eV of the gap. At 300 K it is still rising at one of those limits. At 300 K its coefficient is under 100 μV/K in size, so the carriers' own conduction of heat would leave a poor thermoelectric.", "The remaining notes are on the crystal's structure and ground state.", "Its volume ends 5% smaller than in the measured structure from which it began. The calculation leaves out thermal and zero-point expansion."]}, "run_times": {"this_property": ["r²SCAN single point (42 atoms, 20 k-points): 19 s on 4 vCPUs (AMD EPYC).", "r²SCAN single point (42 atoms, 84 k-points): 17 s on 16 vCPUs (AMD EPYC).", "r²SCAN single point with band energies, 3 runs (42 atoms, 20 k-points): from 7 s (bands at 10 k-points) to 19 s (bands at 65 k-points) on 16 vCPUs (AMD EPYC), summing to 41 s.", "r²SCAN+SOC single point with band energies, 2 runs (42 atoms, 20 k-points): 53 s (bands at 28 k-points) and 66 s (bands at 116 k-points) on 16 vCPUs (AMD EPYC).", "r²SCAN+SOC single point with band energies, 3 runs (42 atoms, 20 k-points, bands at 148 k-points): 89 s to 5.2 min each on 16 vCPUs (Intel Xeon), summing to 8.4 min.", "BoltzTraP2, band interpolation and Boltzmann transport, 3 runs (42 atoms, 16 bands): from 17 s (286 irreducible k-points) to 26 s (558 irreducible k-points) on 4 vCPUs (AMD EPYC), summing to 65 s.", "Together these used 3.1 vCPU-hours."]}}